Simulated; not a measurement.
{"formula": "Cu3P11", "space_group": "Cm", "property": "Bader charges", "method": {"name": "r²SCAN, with Bader's analysis of the density", "program": "our DFT code", "known_error": "In our tests on over 100 crystals, our DFT code's and VASP's mean charges of an element differed by 0.01 e in the median, and by about 0.3 e at most, in perchlorates, where our DFT code's match a calculation with all the electrons."}, "notes": ["Sites are numbered by element in the order of the structure's list, and are given only where an element's atoms differ by 0.05 e or more.", "A Bader charge is not an oxidation state: in a salt it's usually smaller, and in an alloy it also counts how the atoms share the space.", "Our own script averages the atoms' charges, and gives any maximum of the density on a bond between two like atoms of a non-metal or metalloid to those atoms."], "structure": {"cell": {"a": 12.616, "b": 7.239, "c": 6.336, "beta": 119.44}, "sites": [["Cu", "2a", 0, 0, 0], ["Cu", "2a", 0.2878, 0, 0.5656], ["Cu", "2a", 0.5789, 0, 0.3892], ["P", "2a", 0.0808, 0, 0.4247], ["P", "2a", 0.4724, 0, 0.9547], ["P", "2a", 0.7988, 0, 0.6075], ["P", "4b", 0.018, 0.2535, 0.5199], ["P", "4b", 0.0679, 0.2624, 0.9092], ["P", "4b", 0.2573, 0.3433, 0.0419], ["P", "4b", 0.3245, 0.2651, 0.4191]], "relaxed_in": "r²SCAN", "starting_structure": "a calculated one from the Open Quantum Materials Database"}, "values": {"mean_charges_e": {"Cu": 0.33, "P": -0.09}, "charges_of_unlike_sites_e": {"P1": -0.21, "P2": -0.16, "P3": -0.17, "P4": -0.09, "P5": -0.08, "P6": 0.02, "P7": -0.08}, "mean_basin_volumes_Å3": {"Cu": 14.7, "P": 18.9}}, "ground_state": {"method": "r²SCAN", "program": "our DFT code", "energy_above_hull_meV_per_atom": 22, "magnetic_order": "none"}, "notes_on_the_results": {"notes": ["The remaining notes are on the crystal's structure and ground state.", "At its size, the gap in r²SCAN is typically 20 to 40% too narrow, by our tests, and can be under half the real one."]}, "run_times": {"this_property": ["Our DFT code, r²SCAN single point with Bader charges (14 atoms, 144 k-points): 42 s on 4 vCPUs (AMD EPYC)."]}}